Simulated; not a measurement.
{"formula": "K5AuBr4", "space_group": "C2/m", "property": "refractive index and optical absorption", "method": {"name": "r²SCAN+rVV10 by independent particles, moved to HSE06's gap, without excitons, local fields, phonons or spin–orbit coupling", "program": "dft", "known_error": "In our tests on 54 crystals with direct gaps over 1.2 eV, it missed the refractive index measured below the gap by 3% on average, while Abbe numbers were about a quarter too high, and absorption near the edge was often only half the measured."}, "notes": ["If p, d or f levels of Au form a band edge, spin–orbit coupling mixes them, which can shrink the spread between polarisations.", "The onsets share the error of HSE06's gap. In our tests on 150 semiconductors to which it gave 1 to 4 eV, HSE06 missed the measured gap by 0.3 eV on average, and was up to about 1 eV too narrow in ionic ones.", "Coordinates of k are in the reciprocal axes of the conventional cell.", "The remaining notes are on the crystal's structure and ground state.", "In our tests on compounds of Rh, Ir, Pd, Pt or Au with oxygen or a halogen, the gap in r²SCAN+rVV10 was typically 30 to 50% narrower than HSE06's, which may itself be too wide.", "With spin–orbit coupling a gap in r²SCAN+rVV10 is usually too narrow, so it needn't be nearer the real one than the gap without."], "caution": "Some of these results are doubtful; see the notes after them.", "structure": {"cell": {"a": 15.393, "b": 4.618, "c": 11.366, "beta": 119.62}, "sites": [["K", "2a", 0, 0, 0], ["K", "4i", 0.2006, 0, 0.8021], ["K", "4i", 0.3981, 0, 0.6014], ["Au", "2c", 0, 0, 0.5], ["Br", "4i", 0.2009, 0, 0.2992], ["Br", "4i", 0.4008, 0, 0.1006]], "relaxed_in": "r²SCAN+rVV10", "starting_structure": "a calculated one from the Alexandria database"}, "values": {"refractive_index_at_long_wavelengths": 1.74, "electronic_permittivity": 3.03, "refractive_index_at_589_nm": 1.8, "refractive_index_at_589_nm_by_polarisation": {"at 53° from c": 1.79, "at 24° from a": 1.79, "along b": 1.81}, "birefringence_at_long_wavelengths": 0.014, "birefringence_at_589_nm": 0.025, "abbe_number": 17, "onset_of_direct_absorption_at_1_per_μm_eV": 4.0, "onset_above_band_gap_eV": 0.0, "onset_of_direct_absorption_at_10_per_μm_eV": 4.0, "direct_absorption_at_589_nm_per_μm": 0, "efficiency_of_an_ideal_solar_cell_0.5_μm_thick_by_direct_absorption_percent": 0.0}, "ground_state": {"method": "r²SCAN+rVV10", "program": "dft", "energy_above_hull_meV_per_atom": 30, "magnetic_order": "none"}, "notes_on_the_results": {"notes": ["Every transition is moved up by 0.25 eV, which makes the least direct gap 4.00 eV, as in HSE06. That is also its band gap.", "The transition across r²SCAN+rVV10's least direct gap, at the zone-boundary point k = (0.5, 0.5, −0.5), is allowed: its Kane energy 2|p|²/m is 3.08 eV, as a mean over polarisations.", "Some polarisation reaches 1 per μm at 4.00 eV, and at 4.51 eV all of them do, a spread of 0.52 eV. The first polarisation lies along b and the last at 6° from a, 90° apart.", "Up to 11 eV, the mean ε₂, smoothed by 0.1 eV, has 5 peaks, of which the lowest in energy and the most prominent are 1.5 at 4.1 eV, 5.4 at 5.1 eV, 3.3 at 7.9 eV and 3.6 at 10.6 eV.", "Spin–orbit coupling, which is left out, narrows the least direct gap by 0.09 eV, and may move the onsets by as much."]}, "run_times": {"this_property": ["HSE06 single point with band energies (10 atoms, 24 k-points, bands at 5 k-points): 10 s on 16 vCPUs (AMD EPYC).", "r²SCAN+rVV10 single point with independent-particle optics (10 atoms, 48 k-points, 12-point k-mesh for the optics, 107 bands, k·p interpolation between the k-points): 43 s on 4 vCPUs (AMD EPYC).", "r²SCAN+rVV10 single point with independent-particle optics (10 atoms, 48 k-points, 1 k-point for the optics, 29 empty bands): 27 s on 4 vCPUs (AMD EPYC).", "Together these used 7.3 vCPU-minutes."]}}